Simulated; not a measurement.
{"formula": "Ga5O7(OH)", "space_group": "P6_3mc", "property": "Seebeck coefficient against doping and temperature", "of": {"carriers": "electrons"}, "method": {"name": "Boltzmann equation at a constant relaxation time, on r²SCAN's bands with spin–orbit coupling", "program": "The DFT code and BoltzTraP2 26.3.1", "known_error": "In our only tests with gaps over 1 eV in r²SCAN, on three oxides and TiCoSb, whose gaps reach 2.2 eV, it fell short of all 14 measured coefficients, typically by a third. Our checks add no k-points between the lines that a note describes, so a value can occasionally be off by several times what they show, above all where many bands cross near an edge, as in a supercell."}, "notes": ["Each mass is that of one parabolic band with as many electrons and the same conductivity or Seebeck coefficient.", "The values without an axis are for grains of all orientations side by side.", "While one sign of carrier conducts, the coefficient depends on how the relaxation time changes with energy, and not on its length. The second set of values has scattering in proportion to the density of states, which in doped crystals missed measurements by more, nearly always falling short, and sometimes had the wrong sign.", "The highest power factor is sought among the dopings of 10¹⁷ to 10²¹ per cm³ that give the coefficient the carriers' own sign, and leave the Fermi level within 0.5 eV of the gap.", "Doping only moves the Fermi level in the static crystal's bands, which is crude at 10²¹ per cm³. Phonon drag and polarons are left out, and whether the crystal can be so doped or so heated isn't calculated.", "The remaining notes are on the crystal's structure and ground state.", "The gap in r²SCAN is typically 20 to 30% too narrow, by our tests."], "caution": "Some of these results are doubtful; see the notes after them.", "values": {"net_doping_per_cm3": [1e+18, 1e+19, 1e+20, 1e+21], "seebeck_coefficient_microvolt_per_K": {"300 K": [-328, -147, -40, null], "600 K": [-418, -226, -77, null], "900 K": [-472, -277, -110, null]}, "seebeck_coefficient_with_scattering_by_density_of_states_microvolt_per_K": {"300 K": [-283, -110, -22, null], "600 K": [-370, -181, -46, null], "900 K": [-421, -228, -71, null]}, "seebeck_coefficient_by_axis_microvolt_per_K": {"a": {"300 K": [-328, -147, -40, null], "600 K": [-418, -226, -77, null], "900 K": [-472, -277, -110, null]}, "c": {"300 K": [-327, -147, -39, null], "600 K": [-417, -226, -76, null], "900 K": [-471, -276, -109, null]}}, "conductivity_over_relaxation_time_1e18_per_ohm_m_s": {"300 K": [0.1, 0.99, 9.0, null], "600 K": [0.097, 0.96, 8.9, null], "900 K": [0.094, 0.94, 8.8, null]}, "conductivity_over_relaxation_time_by_axis_1e18_per_ohm_m_s": {"a": {"300 K": [0.1, 1.0, 9.4, null], "600 K": [0.1, 1.0, 9.2, null], "900 K": [0.097, 0.97, 9.1, null]}, "c": {"300 K": [0.094, 0.93, 8.4, null], "600 K": [0.091, 0.9, 8.3, null], "900 K": [0.088, 0.87, 8.1, null]}}, "fermi_level_above_the_conduction_band_bottom_eV": {"300 K": [-0.03, 0.05, 0.27, null], "600 K": [-0.12, 0.01, 0.26, null], "900 K": [-0.23, -0.04, 0.24, null]}, "conductivity_mass_in_electron_masses": {"300 K": [0.28, 0.28, 0.31, null], "600 K": [0.29, 0.29, 0.32, null], "900 K": [0.3, 0.3, 0.32, null]}, "seebeck_mass_in_electron_masses": {"300 K": [0.27, 0.28, 0.29, null], "600 K": [0.28, 0.28, 0.29, null], "900 K": [0.28, 0.28, 0.29, null]}, "highest_power_factor_over_relaxation_time_1e10_W_per_m_K2_s": {"300 K": 2.2, "600 K": 6.0, "900 K": 11}, "doping_at_that_power_factor_per_cm3": {"300 K": 1e+19, "600 K": 4e+19, "900 K": 7e+19}, "seebeck_coefficient_at_that_power_factor_microvolt_per_K": {"300 K": -132, "600 K": -134, "900 K": -133}, "gap_of_these_bands_eV": 3.2}, "structure": {"cell": {"a": 5.824, "c": 9.063}, "sites": [["Ga", "2b", "1/3", "2/3", 0], ["Ga", "2b", "1/3", "2/3", 0.3829], ["Ga", "6c", 0.1661, 0.8339, 0.6795], ["O", "2a", 0, 0, 0.0579], ["O", "2b", "1/3", "2/3", 0.7912], ["O", "6c", 0.165, 0.835, 0.2826], ["O", "6c", 0.4849, 0.5151, 0.5433], ["H", "2a", 0, 0, 0.4502]], "relaxed_in": "r²SCAN", "starting_structure": "a calculated one from the Materials Cloud three-dimensional crystals database, as copied in the data set Massive Atomic Diversity"}, "ground_state": {"method": "r²SCAN", "program": "dft", "energy_above_hull_meV_per_atom": 10, "magnetic_order": "none"}, "notes_on_the_results": {"notes": ["The bands have a gap of 3.20 eV, against a gap of 3.21 eV without spin–orbit coupling.", "Within 0.3 eV of their bottom, the conduction bands have minima at Γ (one valley).", "The sums count the calculated bands' states within 1.2 eV of the band edges, with BoltzTraP2's limit on the Fermi function's argument (fd._FD_XMAX) set to 60. For the second set, our script finds the mean squared velocity at each energy in bins of 0.005 meV, on up to eight randomly shifted k-meshes.", "BoltzTraP2 interpolated the bands from 144 k-points that symmetry leaves distinct, and misses further points near the edges by about 1 meV. The crystal's lattice planes lie up to 9.1 Å apart, so each k-point near a band edge was put on a line of 16 across the zone, at right angles to those planes. As a check, the sums were repeated with lines of half as many, and with a Fourier series that is smoother from one line to the next, each time with other random shifts. That changes the given tables of Seebeck coefficients and conductivities by 3% or less, with a coefficient's size taken as at least 86 μV/K and at most 500.", "A null Seebeck coefficient at one doping is where the Fermi level would lie over 0.5 eV beyond the gap, which wasn't calculated."]}, "run_times": {"this_property": ["r²SCAN+SOC single point with band energies, 3 runs (28 atoms, 48 k-points): from 30 s (bands at 13 k-points) to 69 s (bands at 45 k-points) on 16 vCPUs (Intel Xeon), summing to 2.4 min.", "r²SCAN+SOC single point with band energies (28 atoms, 48 k-points, bands at 92 k-points): 2.0 min on 16 vCPUs (Intel Xeon).", "BoltzTraP2, band interpolation and Boltzmann transport, 3 runs (28 atoms, 34 bands): from 31 s to 37 s (both of those: 144 irreducible k-points) on 4 vCPUs (AMD EPYC), summing to 1.7 min.", "BoltzTraP2, band interpolation and search for valleys (28 atoms, 34 bands, 58 irreducible k-points): 2 s on 4 vCPUs (AMD EPYC).", "Together these used 76 vCPU-minutes."]}}